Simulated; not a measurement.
{"formula": "CaRh2Ga9", "space_group": "P6/mmm", "property": "optical response and colour of a metal", "method": {"name": "r²SCAN", "program": "dft", "known_error": "In our tests on 21 metals, its reflectance near 633 nm missed the measured one by 4 percentage points in the median, but by 19 to 28 in copper, TiN and AuAl₂, and in an earlier test by 38 in VN."}, "notes": ["The spectrum is that of independent particles, without local fields or spin–orbit coupling. The free electrons' damping isn't calculated, but taken as 0.1 eV. The transitions between bands are smeared by 0.1 eV, and their lifetimes, which would smooth peaks and dips, are left out.", "A reflectance is a flat surface's at normal incidence, and the colour is that of its mirror reflection in daylight. They and ε are means over polarisations. The film is free-standing and has that mean ε, and the sunlight is AM1.5G. The sphere is far smaller than the wavelength, and a value for a range is a mean over photon energy.", "The lowest plasmon is taken as the first energy at which ε₁ rises through zero with an ε₂ under 2, or under 5 if that zero is sharp. The strongest peak of energy loss can lie far higher. Over 8 eV ε₁ often grazes zero, so the plasmon can be many eV wide, and another zero could have counted. Its energy hasn't been tested against measurement."], "structure": {"cell": {"a": 8.097, "c": 3.806}, "sites": [["Ca", "1a", 0, 0, 0], ["Rh", "2c", "1/3", "2/3", 0], ["Ga", "3f", 0.5, 0, 0], ["Ga", "6m", 0.2001, 0.4002, 0.5]], "relaxed_in": "r²SCAN", "starting_structure": "a calculated one from the Alexandria database"}, "values": {"unscreened_plasma_energy_of_free_electrons_eV": 3.48, "least_unscreened_plasma_energy_over_polarisations_eV": 3.29, "polarisation_of_plasmon_and_onset": "along c", "lowest_plasmon_eV": 14.6, "interband_onset_eV": null, "reflectance_percent": {"450 nm": 63, "550 nm": 64, "633 nm": 64, "650 nm": 64}, "permittivity_at_633_nm": {"ε1": 1.2, "ε2": 42}, "interband_ε2": {"0.5 eV": 15, "0.75 eV": 22, "1 eV": 25, "1.25 eV": 28, "1.5 eV": 36, "2 eV": 39, "3 eV": 18, "5 eV": 7.7}, "colour_CIELAB": {"L*": 84, "a*": 0, "b*": 0, "C*": 0}, "sunlight_absorbed_by_an_opaque_piece_percent": 40, "daylight_through_a_10_nm_film_percent": 11, "width_of_hyperbolic_range_eV": 0.0, "absorption_of_a_small_sphere_in_water_um2_per_um3": {"400 to 700 nm": 9.6, "700 to 1350 nm": 2.5}, "mean_interband_ε2_from_800_to_2500_nm": 26}, "ground_state": {"method": "r²SCAN", "program": "dft", "energy_above_hull_meV_per_atom": 55, "magnetic_order": "none"}, "notes_on_the_results": {"notes": ["The free electrons' plasma energy is 3.48 eV (3.3 across c and 3.8 along c). The plasmon is given for light polarised along c, where the crystal conducts best. That polarisation's ε₁ first rises through zero at 0.65 eV, but with an ε₂ of 14 that is too damped to count as a plasmon. The lowest zero that is sharp, or has little loss, is the plasmon at 14.60 eV.", "Up to 8 eV, the mean ε₂ of the transitions between bands has a local peak of 47 at 1.8 eV. For light polarised along c, the ε₂ of the transitions between bands is already over 1 at 0.3 eV, the lowest energy that is looked at, so no onset is given. A clear window, in which it stays under 1 just above the plasmon, is looked for only where the plasmon lies under 5 eV.", "At 633 nm, depending on the polarisation, it reflects 66% across c and 59% along c, a contrast of 7 points.", "The absorption of a small sphere of it in water has no strong, clear peak between 0.5 and 5 eV, but rises to 68 μm² per μm³ by 5 eV. The sphere's plasmon needs ε₁ near −3.5 and a small ε₂.", "From 1.98 eV to 2.40 eV, ε₁ is negative for one polarisation and positive for another, and that is the widest of several such stretches. But to count as hyperbolic it has to be larger in size than ε₂ in both, and no such range is 0.05 eV wide. Within that stretch it comes nearest at 2.19 eV, where ε is −6.4 + 40i across c and 4.1 + 27i along c."]}, "run_times": {"this_property": ["r²SCAN single point with independent-particle optics (12 atoms, 324 k-points, 161 bands, k·p interpolation between the k-points): 1.8 min on 4 vCPUs (AMD EPYC)."]}}